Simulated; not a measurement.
{"formula": "CaB2O4", "space_group": "Cc", "property": "refractive index and optical absorption", "method": {"name": "r²SCAN by independent particles, moved to HSE06's gap, without excitons, local fields, phonons or spin–orbit coupling", "program": "dft", "known_error": "In our tests on 54 crystals with direct gaps over 1.2 eV, it missed the refractive index measured below the gap by 3% on average, while Abbe numbers were about a quarter too high, and absorption near the edge was often only half the measured."}, "notes": ["The onsets share the error of HSE06's gap. In our tests on 19 crystals other than halides to which it gave over 6 eV, HSE06 missed the measured gap, mostly an edge of absorption, by 0.65 eV on average, and was usually too narrow.", "The remaining notes are on the crystal's structure and ground state.", "The gap in r²SCAN is typically 20 to 30% too narrow, by our tests."], "caution": "The crystal's structure or ground state is in some doubt; see the notes after the results.", "values": {"refractive_index_at_long_wavelengths": 1.68, "electronic_permittivity": 2.82, "refractive_index_at_589_nm": 1.69, "refractive_index_at_589_nm_by_polarisation": {"at 42° from a": 1.68, "along b": 1.68, "at 25° from c": 1.71}, "birefringence_at_long_wavelengths": 0.034, "birefringence_at_589_nm": 0.035, "abbe_number": 74, "onset_of_direct_absorption_at_1_per_μm_eV": 7.94, "onset_above_band_gap_eV": 0.2, "onset_of_direct_absorption_at_10_per_μm_eV": 8.23, "direct_absorption_at_589_nm_per_μm": 0, "efficiency_of_an_ideal_solar_cell_0.5_μm_thick_by_direct_absorption_percent": 0.0}, "structure": {"cell": {"a": 5.143, "b": 11.833, "c": 4.766, "beta": 106.95}, "sites": [["Ca", "4a", 0, 0.1532, 0], ["B", "4a", 0.0752, 0.4795, 0.9077], ["B", "4a", 0.2886, 0.1348, 0.5936], ["O", "4a", 0.086, 0.209, 0.5276], ["O", "4a", 0.2381, 0.4904, 0.7063], ["O", "4a", 0.3321, 0.0576, 0.8182], ["O", "4a", 0.4611, 0.1344, 0.4152]], "relaxed_in": "r²SCAN", "starting_structure": "a calculated one from the Open Quantum Materials Database"}, "ground_state": {"method": "r²SCAN", "program": "dft", "energy_above_hull_meV_per_atom": 94, "magnetic_order": "none"}, "notes_on_the_results": {"notes": ["Every transition is moved up by 1.11 eV, which makes the least direct gap 7.88 eV, as in HSE06. The band gap in HSE06 is 7.75 eV, and without phonons nothing is absorbed between the two.", "The transition across r²SCAN's least direct gap, at Γ, is weak: its Kane energy 2|p|²/m is 0.09 eV, as a mean over polarisations. The first transition at that point whose mean Kane energy is 1 eV or more lies 0.33 eV higher.", "The polarisations' onsets lie close together: their spread, from where one reaches 1 per μm to where all do, is 0.06 eV.", "Up to 15 eV, the mean ε₂, smoothed by 0.1 eV, has a peak of 3.7 at 10.0 eV.", "The remaining notes are on the crystal's structure and ground state.", "The crystal lies 94 meV per atom above another structure of this formula, a measured one (COD 9009534) in space group Pccn."]}, "run_times": {"this_property": ["HSE06 single point with band energies (14 atoms, 40 k-points, bands at 5 k-points): 19 s on 16 vCPUs (Intel Xeon).", "r²SCAN single point with independent-particle optics (14 atoms, 120 k-points, 60-point k-mesh for the optics, 89 bands, k·p interpolation between the k-points): 44 s on 4 vCPUs (Intel Xeon).", "r²SCAN single point with independent-particle optics (14 atoms, 120 k-points, 1 k-point for the optics, 37 empty bands): 20 s on 4 vCPUs (Intel Xeon).", "Together these used 9.3 vCPU-minutes."]}}